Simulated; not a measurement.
{"formula": "ZrCu5", "space_group": "P6/mmm", "property": "relaxed structure and formation energy", "method": {"name": "r²SCAN", "program": "dft", "known_error": "On alloys and other crystals with few anions or none in our tests, it missed measured formation enthalpies by 0.05 eV per atom and volumes by 1.5% on average. Its competing phases and elements may have used any of our builds. Put on one zero, their energies agreed within 0.13 meV per atom in nine of ten, but about one magnetic run in fifty ended in another state."}, "notes": ["A learned potential took the relaxation's first steps, and DFT finished it. No distortion of lower symmetry was looked for, except any that an order of spins or orbitals brings, so the crystal may be unstable against one.", "The hull is built from a list of measured and predicted phases of these elements, in the same method. Most of those were relaxed by a learned potential and then loosely by DFT, which in a few left the potential's cell as it was.", "In our tests the cohesive energies of 22 transition metals missed by 0.4 eV per atom on average, and a compound carries its elements' errors in proportion.", "The states at the Fermi level are averaged over about 0.1 eV.", "A label such as Cu1 counts that element's sites, in the structure's order.", "The formation energy is relative to ω-Zr (lower in r²SCAN than its usual form) and fcc Cu."], "structure": {"cell": {"a": 4.818, "c": 4.063}, "sites": [["Zr", "1a", 0, 0, 0], ["Cu", "2c", "1/3", "2/3", 0], ["Cu", "3g", 0.5, 0, 0.5]], "relaxed_in": "r²SCAN", "before_relaxation": {"source": "a calculated one from the Alexandria database", "space_group": "P6/mmm", "cell": {"a": 4.89, "c": 4.086}, "sites": [["Zr", "1a", 0, 0, 0], ["Cu", "2c", "1/3", "2/3", 0], ["Cu", "3g", 0.5, 0, 0.5]]}}, "values": {"formation_energy_eV_per_atom": -0.06, "energy_above_hull_meV_per_atom": 77, "cohesive_energy_eV_per_atom": 4.25, "band_gap_eV": 0.0, "states_at_fermi_level_per_eV_per_atom": 0.93, "unenhanced_sommerfeld_coefficient_mJ_per_K2_per_mol_of_atoms": 2.18, "density_g_per_cm3": 8.31, "volume_Å3_per_atom": 13.61, "magnetic_order": "none", "dimensions_of_bonding": 3, "is_polar": false, "nearest_neighbours_Å": {"Cu–Cu": 2.41, "Zr–Cu": 2.78}, "neighbours": {"Zr": "18 Cu (6 at 2.78 and 12 at 3.15 Å)", "Cu1": "9 Cu (6 at 2.46 and 3 at 2.78 Å) and 3 Zr at 2.78 Å", "Cu2": "8 Cu (4 at 2.41 and 4 at 2.46 Å) and 4 Zr at 3.15 Å [distorted icosahedron]"}, "lowest_mixture_of_other_formulas": [{"formula": "Zr14Cu51", "space_group": "P-6", "share_of_atoms": 0.774, "formation_energy_eV_per_atom": -0.176, "structure_is_from": "the Materials Project"}, {"formula": "Cu", "share_of_atoms": 0.226}], "energy_above_that_mixture_meV_per_atom": 77}, "notes_on_the_results": {"notes": ["Another structure of this formula, a measured one (COD 1524372) in space group F-43m, lies 76 meV per atom below the crystal. That structure has a formation energy of −0.135 eV per atom and 13.2 Å³ per atom, and is listed with 6 atoms in its primitive cell. On its own mesh of k-points, that structure's gap is zero in r²SCAN.", "No lower state came from starting with parallel or opposed spins."]}, "run_times": {"relaxation_and_ground_state": ["The learned potential PET-MAD, first guess at the structure, which DFT may not use (6 atoms): 12 s on 4 vCPUs (AMD EPYC).", "r²SCAN single point, 9 runs: from 4 s (6 atoms, 640 k-points, light settings) to 14 s (12 atoms, 320 k-points, spin-polarised, light settings) on 4 vCPUs, summing to 74 s.", "r²SCAN single point, 2 runs (12 atoms, spin-polarised, light settings): 10 s (288 k-points) and 15 s (384 k-points) on 16 vCPUs (Intel Xeon).", "r²SCAN relaxation (6 atoms, 576 k-points, 7 steps): 11 s on 4 vCPUs (AMD EPYC).", "r²SCAN single point with band energies (6 atoms, 640 k-points, bands at 224 k-points): 14 s on 4 vCPUs (AMD EPYC).", "Together these used 14 vCPU-minutes."]}}